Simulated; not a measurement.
{"formula": "HfCr2CP", "space_group": "Cmcm", "property": "electric field gradients and quadrupole couplings", "method": {"name": "r²SCAN", "program": "dft", "known_error": "In our tests on 74 crystals, none a known magnet or with a U, 83 quadrupole couplings lay typically 10% from the measured ones, but small ones can be far off, and in four salts with nearly degenerate d orbitals Fe's Mössbauer splittings were mostly 1.6 to 3 times too large."}, "notes": ["The gradients are for atoms at rest. Vzz is the tensor's principal value of largest size. A coupling is the size of eQVzz/h, for the isotope's tabulated quadrupole moment Q (Stone, IAEA, INDC(NDS)-0833, 2021).", "Spin–orbit coupling is left out, which can move the gradients at and beside Hf. In our tests it moved some heavy elements' by next to nothing, and Bi's in Bi₂Se₃ by over half.", "The remaining notes are on the crystal's structure and ground state.", "r²SCAN puts the magnetic metals Cr, Fe and Co too low in energy beside many of their compounds, so one that has been made can seem unstable, most of all where that element is among its competing phases.", "r²SCAN can give a metal moments that are too large, or that the real one lacks, and can choose the wrong order."], "caution": "Some of these results are doubtful; see the notes after them.", "values": {"sites": {"Hf": {"Vzz_1e21_V_per_m2": 11.8, "asymmetry": 0.06, "isotope": "177Hf", "quadrupole_coupling_size_MHz": 963, "highest_NQR_line_MHz": 206}, "Cr": {"Vzz_1e21_V_per_m2": -2.76, "asymmetry": 0.65, "isotope": "53Cr", "quadrupole_coupling_size_MHz": 10.0, "highest_NQR_line_MHz": 5.34}, "C": {"Vzz_1e21_V_per_m2": -3.16, "asymmetry": 0.32}, "P": {"Vzz_1e21_V_per_m2": 4.13, "asymmetry": 0.15}}}, "structure": {"cell": {"a": 3.462, "b": 10.548, "c": 6.811}, "sites": [["Hf", "4c", 0, 0.4614, 0.25], ["Cr", "8f", 0, 0.1717, 0.0606], ["C", "4a", 0, 0, 0], ["P", "4c", 0, 0.7416, 0.25]], "relaxed_in": "r²SCAN", "starting_structure": "a calculated one from the Alexandria database"}, "ground_state": {"method": "r²SCAN", "program": "dft", "energy_above_hull_meV_per_atom": 133, "magnetic_order": "ferrimagnetic", "kind_of_order_is_decided_in_this_method": false}, "notes_on_the_results": {"notes": ["By Löwdin's projections, Cr's d orbitals hold 5.32 electrons, and dxy + dx²−y² − (dxz + dyz)/2 − dz² is +0.05, with z along the axis of Vzz. These counts move charge from anions to cations, so they compare only between sites with like neighbours, and to about 0.03 electron. A positive imbalance makes Vzz more positive, but uneven p orbitals, which aren't counted, often outweigh it.", "At Hf, C and P, a coarser mesh of k-points may change the gradient by up to a quarter, or by 0.04 × 10²¹ V/m² where it is small.", "The gradients are those of the magnetic state, whose order, uneven filling of the orbitals or slight distortion can give a site a gradient or an asymmetry that the structure's symmetry forbids. Where it makes a site's atoms differ, the largest is given. Vzz runs from −2.76 to −2.44 at Cr and from −3.16 to −2.60 at C. An NQR line leaves out the hyperfine field of that order, which would split it.", "The remaining notes are on the crystal's structure and ground state.", "The magnetic order is undecided, since the lowest states are too close to rank with confidence.", "In its magnetic order, a distortion shifts atoms by up to 0.04 Å, which is averaged out in the structure that is given."]}, "run_times": {"this_property": ["r²SCAN single point with electric field gradients, 2 runs (10 atoms, spin-polarised): 3.6 min (1,500 k-points) and 7.1 min (3,072 k-points) on 16 vCPUs (AMD EPYC).", "r²SCAN single point (10 atoms, 750 k-points, spin-polarised): 2.2 min on 16 vCPUs (AMD EPYC).", "Together these used 3.4 vCPU-hours."]}}